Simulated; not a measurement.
{"formula": "Li3Mo(PO4)2", "space_group": "C2/m", "property": "effective masses", "method": {"name": "r²SCAN+U without spin–orbit coupling or phonons, as the bare bands' conductivity masses, averaged over each edge's carriers at 300 K", "program": "The DFT code and BoltzTraP2 26.3.1"}, "notes": ["A carrier's mass is the harmonic mean over directions.", "The distance to the next band is the least at one k-point, among the states within 0.1 eV of the edge.", "The masses are averaged over magnetic domains.", "The moments are held in their order, which a real crystal may have lost at 300 K. Another order, even of nearly the same energy, can halve or double a heavy mass.", "Values are capped at 50 mₑ. A heavier mass is only rough, and the interpolation's noise can make it far too light.", "These masses can depend strongly on the U, and with the same U two codes differed by a quarter in one of our tests. Real carriers in such a crystal may hop as small polarons, which are left out.", "The remaining notes are on the crystal's structure and ground state.", "The gap in r²SCAN+U may be too narrow, but a U on Mo or W can also open a gap in a crystal that is really a metal.", "r²SCAN+U can choose the wrong magnetic order, or give one to a crystal that really has none."], "caution": "Some of these results are doubtful; see the notes after them.", "values": {"electron_mass_mₑ": 7.7, "electron_masses_by_direction_mₑ": {"along a": 5.4, "along b": 6.4, "along c": 20}, "electron_density_of_states_mass_mₑ": 6.4, "effective_density_of_conduction_states_at_300_K_per_cm3": 4e+20, "distance_to_the_next_conduction_band_of_its_spin_eV": 0.03, "hole_mass_mₑ": 12, "hole_masses_by_direction_mₑ": {"at 3° from the normal to the bc plane": 6.2, "along b": 12, "at 3° from c": "over 50"}, "hole_density_of_states_mass_mₑ": 9.3, "effective_density_of_valence_states_at_300_K_per_cm3": 7.2e+20, "distance_to_the_next_valence_band_of_its_spin_eV": 0.03}, "structure": {"cell": {"a": 8.315, "b": 5.509, "c": 6.153, "beta": 90.15}, "sites": [["Li", "2a", 0, 0, 0], ["Li", "4i", 0.3327, 0, 0.2198], ["Mo", "2c", 0, 0, 0.5], ["P", "4i", 0.3517, 0, 0.7382], ["O", "4i", 0.2425, 0, 0.9327], ["O", "4i", 0.2546, 0, 0.5242], ["O", "8j", 0.0325, 0.2761, 0.2585]], "relaxed_in": "r²SCAN+U (U = 2.7 eV on Mo)", "starting_structure": "a calculated one from the Alexandria database"}, "ground_state": {"method": "r²SCAN+U", "program": "dft", "energy_above_hull_meV_per_atom": 11, "magnetic_order": "antiferromagnetic"}, "notes_on_the_results": {"notes": ["Holes: 6.15 mₑ at 3° from the normal to the bc plane, 11.9 along b and 72 at 3° from c, with a harmonic mean of 11.5. Their density-of-states mass, with all bands and valleys, is 9.34 mₑ. At the edge's own wavevector, the next band of its spin lies 0.16 eV lower. Among the states within 0.1 eV of the edge, that vertical distance falls to about 0.03 eV.", "The magnetic cell is twice as large as the crystal's primitive cell. That folds the bands, so the next band can be the same one, brought from another wavevector."], "on_the_method": {"known_error": "We have no test on magnets or on bands as narrow as its electrons' and holes', whose masses depend strongly on the functional and the U, and whose real carriers often hop as small polarons."}}, "run_times": {"this_property": ["r²SCAN+U single point with band energies, 5 runs (28 atoms, 144 k-points, spin-polarised): from 61 s (bands at 299 k-points) to 2.1 min (bands at 320 k-points) on 16 vCPUs, summing to 8.2 min.", "BoltzTraP2, band interpolation and Boltzmann transport (28 atoms, 14 bands, 532 irreducible k-points): 10 s on 4 vCPUs (Intel Xeon).", "Together these used 2.2 vCPU-hours."]}}